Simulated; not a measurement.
{"formula": "Sc5CoAu2", "space_group": "Pbam", "property": "magnetic ground state among collinear orders", "method": {"name": "r²SCAN", "program": "dft", "known_error": "On metals of V to Ni other than oxides and halides in our tests, it told rightly whether a magnet has a net moment or is an antiferromagnet in 82 of 96, made strong magnets' net moments 14% too large on average, and gave moments to 13 of 22 that have no magnetic order. Its competing phases and elements may have used any of our builds. Put on one zero, their energies agreed within 0.13 meV per atom in nine of ten, but about one magnetic run in fifty ended in another state."}, "notes": ["The values leave out spin–orbit coupling.", "r²SCAN puts the magnetic metals Cr, Fe and Co too low in energy beside many of their compounds, so one that has been made can seem unstable, most of all where that element is among its competing phases."], "values": {"magnetic_order": "none", "kind_of_order_is_decided_in_this_method": true, "net_moment_μB_per_formula_unit": 0.0}, "structure": {"cell": {"a": 6.634, "b": 10.607, "c": 4.515}, "sites": [["Sc", "2a", 0, 0, 0], ["Sc", "4g", 0.1378, 0.2989, 0], ["Sc", "4h", 0.1805, 0.5836, 0.5], ["Co", "2c", 0, 0.5, 0], ["Au", "4h", 0.082, 0.8424, 0.5]], "relaxed_in": "r²SCAN", "starting_structure": "a calculated one from the Alexandria database"}, "ground_state": {"method": "r²SCAN", "program": "dft", "energy_above_hull_meV_per_atom": 71}, "notes_on_the_results": {"notes": ["No lower state came from starting with parallel or opposed spins."]}}